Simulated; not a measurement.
{"formula": "Li3PS4", "space_group": "Pmn2_1", "property": "piezoelectric response", "method": {"name": "r²SCAN, from the Berry phases and stresses of strained cells, the Born charges and the vibrations at Γ, at 0 K", "program": "dft", "known_error": "In our tests of r²SCAN on three crystals like wurtzite, d₃₃ was 2 to 20% from the measured one, and a soft crystal's coefficients, or those whose electrons' and atoms' parts largely cancel, can be much further off."}, "notes": ["The coefficients are the independent ones of one domain, in Voigt's notation, with x along a and y in the plane of a and b. e is for a held strain, and d for a free crystal. Both change sign in the inverted crystal.", "The remaining notes are on the crystal's structure and ground state.", "The gap in r²SCAN is typically 20 to 30% too narrow, by our tests."], "structure": {"cell": {"a": 7.732, "b": 6.578, "c": 6.188}, "sites": [["Li", "2a", 0, 0.1467, 0], ["Li", "4b", 0.2435, 0.3162, 0.4904], ["P", "2a", 0, 0.8181, 0.4898], ["S", "2a", 0, 0.1117, 0.6001], ["S", "2a", 0, 0.8096, 0.1583], ["S", "4b", 0.2177, 0.6727, 0.5993]], "relaxed_in": "r²SCAN", "starting_structure": "a calculated one from the Materials Cloud three-dimensional crystals database, as copied in the data set Massive Atomic Diversity"}, "values": {"largest_longitudinal_e_C_per_m2": 0.29, "largest_longitudinal_d_pC_per_N": 8.4, "largest_shear_d_pC_per_N": 12.6, "size_of_hydrostatic_d_pC_per_N": 1.1, "largest_longitudinal_g_mV_m_per_N": 139, "largest_thickness_coupling_k2_percent": 2.4, "largest_shear_thickness_coupling_k2_percent": 4.5, "largest_clamped_film_e31f_C_per_m2": 0.3, "largest_harvesting_figure_GPa": 1.6, "e_C_per_m2": {"e15": 0.11, "e24": 0.12, "e31": 0.19, "e32": 0.16, "e33": -0.29}, "d_pC_per_N": {"d15": 6.7, "d24": 9.2, "d31": 6.0, "d32": 3.4, "d33": -8.4}, "elastic_constants_GPa": {"C11": 47.4, "C12": 27.5, "C13": 22.9, "C22": 52.3, "C23": 21.6, "C33": 59.8, "C44": 13.5, "C55": 16.7, "C66": 14.9}}, "ground_state": {"method": "r²SCAN", "program": "dft", "energy_above_hull_meV_per_atom": 0, "magnetic_order": "none"}, "notes_on_the_results": {"notes": ["The longitudinal e is largest in size along c, at −0.29 C/m². Of that, +0.40 comes from the electrons with the atoms held, and −0.69 from the atoms' shifts.", "A plate's most nearly longitudinal thickness vibration has a coupling k² of up to 2.4%, with the plate's normal along c. Along it, the static permittivity with the cell held is 6.4, and the stiffness against stretching is 60 GPa. A shear thickness vibration's k² is up to 4.5%, with the normal along (x, y, z) = (0.55, 0.00, 0.83). Its motion is along (x, y, z) = (0.87, 0.00, −0.50), with an e of 0.20 C/m² in size and a stiffness at zero field of 15.4 GPa. The static permittivity along that normal is 6.5.", "In a film that its substrate holds in the plane, the transverse coefficient e₃₁,f, which is the charge on its faces for a stretch in the plane, is up to 0.30 C/m² in size, with the film's normal along c. With that normal, e₃₁,f is +0.30 C/m² for a stretch along (x, y, z) = (1.00, 0.00, 0.00), against +0.27 for one across that. Of the +0.30, −0.35 comes from the electrons with the atoms held, and +0.65 from the atoms' shifts, to which the vibration at 536 cm⁻¹ (63% P and 35% S, by kinetic energy) gives +0.33. The harvesting figure e₃₁,f²/ε is up to 1.6 GPa, with the normal along c, where the film's relative permittivity is 6.5.", "In size, the largest longitudinal d is 8.4 pC/N, along c. The largest voltage coefficient g of a plate with electrodes on its faces, which is d over the free crystal's permittivity, both along its normal, is 139 mV m/N, along c. The largest shear coefficient of any cut is 12.6 pC/N in size, with the field along (x, y, z) = (0.53, 0.00, 0.85), and the shear in a plane that contains the field. The hydrostatic coefficient, which is the polarisation that an equal pressure on all sides gives, is 1.1 pC/N in size. For a field along the polar axis, in whichever sense gives the larger result, the least of the three principal strain coefficients is −6.0 pC/N."]}, "run_times": {"this_property": ["r²SCAN DFPT Γ-point phonons, permittivity and Born charges with their ground state (16 atoms, 36 k-points, further k-points of its own for the field's response): 36 s on 16 vCPUs (AMD EPYC).", "r²SCAN single point with Berry-phase polarisation, 7 runs (16 atoms, 4×4×4 k-mesh): 16 to 19 s each on 4 vCPUs (AMD EPYC), summing to 2.0 min.", "Together these used 18 vCPU-minutes."]}}